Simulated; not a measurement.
{"material": "amorphous SiO₂/largely crystalline HfO₂ with an oxide layer of 50% La and 50% Pa", "family": "dipole layers between amorphous silica and largely crystalline hafnia", "design": {"dopant": "La", "codopant": "Pa", "share": 50}, "added_cations_1e14_per_cm2": {"La": 3.63, "Pa": 3.63}, "method": "Learned potentials made this structure. NEP89 quenched the two films, and PET-MAD relaxed them, and then, with every mass set to 25 u, melted the middle of the stack at 5000 K, held it at 3200 K for 4.5 ps, cooled it to 1400 K in 9 ps and then to 100 K, and relaxed it. r²SCAN at 500 eV (PAW, Γ point, dipole correction) then relaxed it for up to 12 steps, towards 0.12 eV/Å. Atoms tagged 0 stayed where the potentials put them, and those tagged 2 moved as one body. The undoped stacks' and crystalline oxides' values were calculated beforehand in the DFT code, with the same PAW files. A threshold shift is the vacuum step of a blank, which is the same stack with a layer of HfO₂, less this stack's.", "check_against_measurements": "This method missed its check: for six elements, differences between mean shifts were 0.32 V off, where 0.25 was allowed and predicting no change gives 0.44. That supports a large change's direction, and not its size. The other quantities are unchecked. No measured shift was compared for Pa.", "limits": "There is no silicon channel, gate metal or fixed charge, and the layer was put at the interface by hand. The potentials have no explicit long-range electrostatics. PET-MAD's energies favour large dipoles more than r²SCAN's do, so it probably exaggerates differences between layers. The slab's free faces can set its gap. The melt's height is fixed by an assumed volume for each oxide, which the added thickness mostly repeats.", "note": "This is one small glass. Its step scatters from glass to glass by 0.6 to 1.2 V, depending on the layer, so only the mean of many is a prediction. A state's shares are as the DFT code divides it among the atoms, and another division would give other shares.", "zero_of_the_shifts": "The blank only adds HfO₂ to HfO₂, which should shift nothing, yet its vacuum step lies 0.26 ± 0.05 V from that of the stack with no layer, for an unknown cause. So the zero of these shifts is unsure by about that much, and those from the blank were mostly more negative than the measured ones.", "threshold_shift_of_all_cells_V": {"mean": -0.387, "standard_error": 0.07, "cells": 128, "mean_from_the_stack_with_no_layer": -0.122}, "r2SCAN": {"vacuum_step_hafnia_less_silica_eV": -1.221, "slab_gap_eV": 2.703, "highest_filled_state_shares": {"O": 0.95, "Si": 0.0, "Hf": 0.05, "La": 0.0, "Pa": 0.0}, "lowest_empty_state_shares": {"O": 0.11, "Si": 0.0, "Hf": 0.01, "La": 0.0, "Pa": 0.87}, "threshold_shift_V": -0.46, "largest_force_left_eV_per_angstrom": 0.161, "dopants": {"La": {"effective_coordination_number": 4.8, "oxygen_bond_angstrom": 2.379, "share_of_its_oxygens_on_Si": 0.67, "share_of_its_oxygens_on_Hf": 0.39}, "Pa": {"effective_coordination_number": 5.84, "oxygen_bond_angstrom": 2.22, "share_of_its_oxygens_on_Si": 0.32, "share_of_its_oxygens_on_Hf": 0.68}}, "Si_O_Si_bridges": 39, "oxygens_on_one_Si": 18, "O_O_bonds": 0}, "structure_from_the_learned_potentials": {"cell_angstrom": [10.5, 10.5, 30.0], "elements": "O O Si O O Si O Si Si O O O Si O O O O O O O O O O Si O O O O O Si Si O Si Si O O O O Si O O O O Si Si O Si Si Si O O Si Si O Si O O O Si O O O Si O Si O O Si O O O Si O O Hf O O O Hf O Hf O O O O O O Hf O O Hf O O O O O Hf O Hf O Hf O Hf O Hf Hf O Hf Hf Hf O Hf O O Hf O O Hf O Hf O Hf O O O O O O O O Hf Hf O Hf O O O O Hf O Hf O O O O O O O La O O Pa O Pa O Pa La O Pa O O O O La O O O La", "tags": "101110010000011110111100011001100101111000100010100000101101001000011010121221211211122112111121122211222212222121212122112212211112111222211212111111111111111111111111", "positions_angstrom": [[6.432, 6.817, 11.039], [4.267, 9.809, 8.917], [2.242, 2.685, 10.666], [7.52, 2.03, 13.632], [3.009, 1.416, 9.985], [1.011, 0.326, 6.87], [6.202, 9.382, 6.997], [9.229, 8.831, 12.717], [4.406, 6.244, 7.339], [1.91, 1.123, 5.769], [3.037, 5.492, 7.73], [6.726, 3.792, 5.309], [10.164, 8.204, 6.757], [1.236, 6.639, 10.008], [6.492, 2.171, 16.038], [9.0, 7.408, 13.524], [9.161, 10.044, 13.774], [7.624, 4.59, 7.727], [0.127, 8.917, 11.933], [3.955, 6.034, 14.708], [3.252, 3.234, 11.839], [2.185, 9.518, 10.535], [8.337, 10.475, 7.988], [10.288, 6.881, 9.299], [7.386, 8.302, 9.036], [2.009, 3.853, 9.508], [0.498, 3.147, 16.777], [5.408, 3.419, 7.591], [9.9, 5.67, 8.293], [9.718, 6.821, 14.928], [5.406, 5.507, 11.051], [10.489, 1.35, 7.576], [3.357, 1.663, 6.295], [2.269, 6.33, 11.222], [8.288, 2.269, 6.656], [0.354, 5.74, 14.532], [3.815, 5.895, 10.808], [9.76, 3.879, 13.074], [7.682, 7.716, 10.497], [9.252, 4.658, 5.805], [2.946, 2.609, 7.576], [0.332, 9.541, 6.144], [7.712, 9.124, 16.329], [2.288, 4.052, 7.905], [7.985, 3.82, 6.337], [8.599, 2.178, 9.291], [1.767, 9.106, 12.031], [4.647, 9.438, 7.376], [2.836, 10.43, 9.41], [0.233, 6.815, 6.122], [1.908, 10.267, 8.094], [6.268, 4.406, 8.58], [8.918, 1.454, 7.894], [4.84, 5.424, 5.973], [3.946, 7.024, 16.07], [10.433, 8.205, 8.372], [7.984, 8.869, 11.632], [6.154, 4.256, 10.203], [7.622, 9.087, 7.651], [9.085, 6.897, 10.394], [4.16, 0.255, 6.523], [5.475, 5.844, 8.547], [6.226, 1.578, 14.47], [4.175, 7.852, 7.129], [10.364, 5.351, 6.761], [8.543, 8.26, 6.598], [1.026, 4.237, 6.904], [0.671, 4.595, 13.397], [3.678, 3.382, 15.978], [4.233, 2.712, 5.379], [2.225, 10.082, 13.177], [5.255, 3.833, 5.994], [5.433, 7.68, 21.01], [6.636, 0.77, 24.63], [7.034, 2.277, 20.604], [6.639, 4.27, 24.64], [1.385, 0.768, 24.631], [4.308, 3.938, 18.462], [2.68, 9.51, 24.262], [7.953, 0.466, 20.475], [2.31, 9.441, 20.605], [9.406, 2.518, 22.871], [1.168, 10.066, 19.158], [10.146, 2.406, 19.21], [2.799, 4.728, 20.504], [9.078, 7.77, 24.683], [6.684, 6.016, 22.679], [4.121, 1.192, 19.251], [6.126, 1.967, 18.715], [6.681, 9.52, 22.673], [1.264, 6.1, 20.522], [5.446, 0.901, 21.006], [2.213, 2.14, 18.62], [4.433, 0.536, 17.323], [6.685, 2.526, 22.677], [8.979, 6.326, 18.541], [9.364, 4.318, 19.025], [1.433, 6.014, 22.679], [2.683, 2.514, 24.265], [6.637, 7.771, 24.632], [9.598, 9.69, 20.056], [5.444, 4.097, 21.012], [7.932, 9.516, 24.257], [4.153, 9.512, 22.871], [0.019, 0.768, 23.157], [7.933, 2.516, 24.261], [6.217, 4.6, 15.468], [7.933, 6.017, 24.264], [2.682, 6.012, 24.266], [0.018, 7.767, 23.158], [3.826, 7.764, 24.689], [9.542, 9.893, 15.762], [3.831, 4.262, 24.691], [0.099, 0.75, 21.131], [5.267, 7.764, 23.161], [0.271, 7.989, 20.912], [4.155, 6.014, 22.878], [6.39, 0.271, 16.986], [1.385, 7.764, 24.634], [0.022, 4.267, 23.161], [0.862, 5.2, 18.693], [6.256, 9.458, 20.476], [9.078, 0.764, 24.682], [9.404, 9.518, 22.865], [5.569, 7.294, 16.329], [3.826, 0.759, 24.684], [1.435, 2.524, 22.678], [2.758, 1.045, 20.831], [2.796, 7.38, 20.271], [9.468, 10.026, 18.116], [6.017, 3.846, 17.302], [5.272, 4.266, 23.165], [0.788, 2.251, 11.229], [1.208, 2.367, 20.579], [4.116, 9.729, 19.727], [4.158, 2.517, 22.877], [1.431, 9.515, 22.675], [9.081, 4.265, 24.685], [5.267, 0.764, 23.159], [6.19, 5.772, 18.498], [0.34, 1.173, 17.719], [1.388, 4.267, 24.639], [3.26, 8.411, 15.73], [9.406, 6.017, 22.875], [8.462, 6.091, 15.64], [8.075, 3.904, 20.384], [6.288, 9.327, 18.431], [1.718, 3.623, 14.171], [8.796, 3.341, 15.403], [3.264, 6.155, 17.271], [8.034, 3.85, 17.588], [4.592, 5.717, 20.05], [0.947, 0.178, 16.102], [2.318, 4.164, 17.36], [5.502, 5.026, 12.605], [7.507, 7.507, 17.889], [6.462, 6.52, 14.331], [4.795, 2.031, 13.858], [3.829, 3.968, 13.779], [2.418, 7.616, 12.185], [8.006, 8.389, 19.995], [10.313, 8.031, 15.759], [0.231, 4.271, 21.019], [3.16, 0.023, 15.18], [5.926, 0.042, 14.982], [9.049, 1.272, 16.412], [1.518, 5.228, 12.165], [9.139, 2.164, 11.506]]}, "structure_after_r2SCAN": {"cell_angstrom": [10.5, 10.5, 30.0], "elements": "O O Si O O Si O Si Si O O O Si O O O O O O O O O O Si O O O O O Si Si O Si Si O O O O Si O O O O Si Si O Si Si Si O O Si Si O Si O O O Si O O O Si O Si O O Si O O O Si O O Hf O O O Hf O Hf O O O O O O Hf O O Hf O O O O O Hf O Hf O Hf O Hf O Hf Hf O Hf Hf Hf O Hf O O Hf O O Hf O Hf O Hf O O O O O O O O Hf Hf O Hf O O O O Hf O Hf O O O O O O O La O O Pa O Pa O Pa La O Pa O O O O La O O O La", "tags": "101110010000011110111100011001100101111000100010100000101101001000011010121221211211122112111121122211222212222121212122112212211112111222211212111111111111111111111111", "positions_angstrom": [[6.384, 6.803, 10.994], [4.267, 9.809, 8.917], [2.257, 2.651, 10.641], [7.43, 1.867, 13.39], [3.087, 1.412, 9.972], [1.011, 0.326, 6.87], [6.202, 9.382, 6.997], [9.218, 8.729, 12.622], [4.406, 6.244, 7.339], [1.91, 1.123, 5.769], [3.037, 5.492, 7.73], [6.726, 3.792, 5.309], [10.164, 8.204, 6.757], [1.219, 6.612, 10.013], [6.342, 2.051, 15.751], [8.955, 7.322, 13.45], [9.174, 9.973, 13.632], [7.624, 4.59, 7.727], [0.105, 8.763, 11.822], [3.845, 6.028, 14.489], [3.179, 3.254, 11.856], [2.176, 9.507, 10.506], [8.337, 10.475, 7.988], [10.288, 6.881, 9.299], [7.386, 8.302, 9.036], [2.023, 3.842, 9.506], [0.244, 2.904, 16.466], [5.408, 3.419, 7.591], [9.9, 5.67, 8.293], [9.55, 6.699, 14.891], [5.358, 5.492, 10.976], [10.489, 1.35, 7.576], [3.357, 1.663, 6.295], [2.227, 6.27, 11.239], [8.288, 2.269, 6.656], [0.133, 5.557, 14.576], [3.765, 5.845, 10.777], [9.905, 3.6, 13.102], [7.657, 7.669, 10.465], [9.252, 4.658, 5.805], [2.946, 2.609, 7.576], [0.332, 9.541, 6.144], [7.588, 8.86, 16.076], [2.288, 4.052, 7.905], [7.985, 3.82, 6.337], [8.599, 2.178, 9.291], [1.73, 9.039, 11.971], [4.647, 9.438, 7.376], [2.843, 10.432, 9.405], [0.233, 6.815, 6.122], [1.908, 10.267, 8.094], [6.268, 4.406, 8.58], [8.918, 1.454, 7.894], [4.84, 5.424, 5.973], [3.789, 6.889, 15.919], [10.433, 8.205, 8.372], [7.944, 8.815, 11.597], [6.121, 4.229, 10.184], [7.622, 9.087, 7.651], [9.054, 6.845, 10.37], [4.16, 0.255, 6.523], [5.475, 5.844, 8.547], [6.136, 1.386, 14.217], [4.175, 7.852, 7.129], [10.364, 5.351, 6.761], [8.543, 8.26, 6.598], [1.026, 4.237, 6.904], [0.695, 4.5, 13.454], [3.771, 3.215, 15.878], [4.233, 2.712, 5.379], [2.099, 10.036, 13.127], [5.255, 3.833, 5.994], [5.152, 7.572, 20.683], [6.383, 0.659, 24.311], [6.866, 2.134, 20.332], [6.386, 4.159, 24.321], [1.132, 0.657, 24.311], [4.027, 3.611, 18.307], [2.427, 9.4, 23.942], [7.739, 0.316, 20.214], [2.193, 9.369, 20.296], [9.153, 2.407, 22.552], [0.998, 9.922, 18.89], [9.951, 2.312, 18.93], [2.501, 4.567, 20.234], [8.824, 7.659, 24.363], [6.431, 5.906, 22.359], [3.981, 1.214, 18.9], [6.027, 1.925, 18.433], [6.428, 9.409, 22.354], [0.976, 5.978, 20.181], [5.228, 0.82, 20.676], [1.98, 1.969, 18.247], [4.415, 0.487, 17.066], [6.432, 2.415, 22.357], [8.836, 6.217, 18.431], [9.115, 4.187, 18.738], [1.18, 5.903, 22.359], [2.43, 2.403, 23.945], [6.384, 7.66, 24.312], [9.37, 9.509, 19.889], [5.18, 4.023, 20.721], [7.679, 9.406, 23.937], [3.9, 9.402, 22.552], [-0.234, 0.657, 22.837], [7.68, 2.405, 23.941], [5.948, 4.471, 15.11], [7.68, 5.906, 23.944], [2.428, 5.901, 23.946], [-0.235, 7.656, 22.838], [3.573, 7.653, 24.369], [9.417, 9.688, 15.611], [3.578, 4.151, 24.371], [-0.11, 0.658, 20.806], [5.014, 7.653, 22.841], [-0.018, 7.815, 20.637], [3.902, 5.903, 22.558], [6.478, 0.138, 16.722], [1.131, 7.653, 24.314], [-0.232, 4.156, 22.842], [0.686, 4.977, 18.317], [5.988, 9.347, 20.18], [8.824, 0.653, 24.362], [9.151, 9.407, 22.546], [5.405, 7.183, 16.174], [3.572, 0.648, 24.364], [1.182, 2.413, 22.358], [2.57, 0.976, 20.492], [2.545, 7.231, 19.943], [9.284, 9.774, 17.939], [5.691, 3.678, 17.03], [5.019, 4.155, 22.845], [0.822, 2.11, 11.12], [1.03, 2.307, 20.289], [3.942, 9.661, 19.388], [3.904, 2.406, 22.558], [1.178, 9.404, 22.355], [8.827, 4.154, 24.365], [5.013, 0.653, 22.839], [5.896, 5.59, 18.222], [0.133, 0.95, 17.586], [1.135, 4.156, 24.32], [3.047, 8.277, 15.727], [9.152, 5.906, 22.555], [8.215, 6.056, 15.545], [7.846, 3.784, 20.105], [6.173, 9.213, 18.142], [1.854, 3.786, 14.342], [8.599, 3.149, 15.218], [3.157, 5.889, 17.067], [7.783, 3.784, 17.291], [4.286, 5.576, 19.762], [0.737, 0.103, 15.902], [2.05, 3.943, 16.985], [5.504, 5.021, 12.523], [7.302, 7.322, 17.732], [6.334, 6.606, 14.16], [4.706, 1.845, 13.632], [4.001, 3.885, 13.76], [2.434, 7.582, 12.16], [7.745, 8.232, 19.77], [10.206, 7.856, 15.746], [-0.046, 4.19, 20.7], [3.041, -0.101, 15.129], [5.926, -0.149, 14.739], [8.627, 0.967, 16.321], [1.41, 5.224, 12.191], [9.177, 1.963, 11.473]]}, "run_times": ["melt and quench of 2 cells with the learned potential PET-MAD, 64 runs (168 atoms): 1,933 to 6,230 s each on 4 vCPUs (AMD EPYC, Intel Xeon).", "r²SCAN relaxation, 128 runs (168 atoms): 371 to 2,107 s each on 16 vCPUs (AMD EPYC, Intel Xeon).", "HSE06 single point, 4 runs (168 atoms): 621 to 896 s each on 16 vCPUs (AMD EPYC, Intel Xeon)."]}